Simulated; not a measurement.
{"formula": "MoS2", "space_group": "P6_3/mmc", "property": "point defect", "of": {"defect": "interstitial Ti"}, "method": {"name": "HSE06 supercell at one k-point, with the atoms relaxed from where r²SCAN+rVV10 left them after a search in PBEsol, and corrected for its size", "program": "VASP 6.6.1, with our DFT code for the band gap and the permittivities, and pydefect 0.10.1 for the correction", "known_error": "Twelve levels of V to Ni in five semiconductors, none an oxide or halide, lay 0.2 eV too near the valence band on average and up to 0.75; those tests had no relaxation in the hybrid. This method failed a later check on impurities of many sorts, though it would have passed without the cases in Ge. It missed 11 of 52 measured levels, and we allowed at most a fifth. With each missed one put at a band edge, it was off by 17% of the gap on average, and a guess of mid-gap by 24%. That leaves out 54 more, which it hadn't settled or hadn't been run for. Of the 33 in hosts other than Ge it missed 2, and was off by 9%, against that guess's 24%."}, "notes": ["Charges from +4 to −2 were calculated, in a supercell of 54 atoms whose images lie 9.5 Å apart. There, at one mean-value k-point, away from Γ, VASP relaxed 28 defect structures with PBEsol, and then, with r²SCAN+rVV10, the best at each charge that the defect held. A relaxation stops, often at its first step in the second functional, once it is predicted to gain under 4 meV more in the first or 8 meV in the second, and that gain is counted. One that runs out of steps may have up to 50 meV left. The size correction (after Kumagai and Oba) uses a static permittivity of 5.8 to 14.8 by axis.", "Each charge's spin was chosen at a k-point that splits degenerate levels, and in PBEsol unless another came close there, so a higher one may be the true one. Only its likeliest places were calculated, so a lower one may have been missed. Only the nearest neighbours are listed, so longer bonds may be left out."], "caution": "The crystal's structure or ground state is in some doubt; see the notes after the results.", "structure": {"cell": {"a": 3.173, "c": 12.435}, "sites": [["Mo", "2c", "1/3", "2/3", 0.25], ["S", "4f", "1/3", "2/3", 0.6249]], "relaxed_in": "r²SCAN+rVV10", "starting_structure": "a measured one from the Crystallography Open Database"}, "values": {"stable_charges": null, "transition_levels": null}, "ground_state": {"method": "r²SCAN+rVV10", "program": "our DFT code", "energy_above_hull_meV_per_atom": 0, "magnetic_order": "none"}, "notes_on_the_results": {"notes": ["The defect's levels aren't settled, since at a charge of 0 and −2 the whole cell rearranged. Started from the same rearrangement, the perfect supercell gains nothing that matters in PBEsol, so the rearrangement is the defect's own, and reaches too far for this cell. The study goes on without counting those runs of the defect, so none of the numbers below is settled.", "VASP then relaxed the perfect cell and nine of the defect's structures in HSE06, on the same lattice but without dispersion forces. The perfect cell's atoms moved by up to 0.02 Å, which gained 0.19 eV, and the defect's structures were given the same moves beforehand. The valence-band top is the perfect cell's highest level, moved by r²SCAN's step from its k-point to the true top. The gap of 1.45 eV is HSE06's by our DFT code on r²SCAN's structure, less the 0.02 eV by which relaxing narrowed it at the cell's k-point.", "As the Fermi level rises through the gap, the defect's charge goes from +3 to +2, then 0. (+3/+2) lies 0.06 eV above the valence-band top and 1.40 eV below the conduction-band bottom. (+2/0) isn't settled: at a charge of 0, a state that holds its electron may be missing. It isn't known whether the defect can turn negative.", "Counting from the valence-band top, the study from r²SCAN+rVV10's energies, in HSE06's gap of 1.47 eV on r²SCAN's structure, has (+3/+2) at 0.18 eV; (+2/+1) at 1.17 eV; (+1/0) not settled.", "At a charge of +3, with one unpaired electron and 80% of the atoms' spin on one Ti, it has 6 S at 2.45 Å. At a charge of +2, with two unpaired electrons and 79% of the atoms' spin on one Ti, it has 6 S at 2.49 Å. At a charge of +1, with three unpaired electrons and 56% of the atoms' spin on one Ti, it has 6 S at 2.49 Å.", "The defect's own relaxation in HSE06 gained 0.02 eV at +4, 0.01 eV at +3, 0.01 eV at +2, 0.01 eV at +1, 0.01 eV at 0, 0.08 eV at −1 and 0.19 eV at −2.", "At a charge of 0 and −2 at least one starting structure didn't settle, or rearranged the whole cell, and is left out. Where Ti has a partly filled d or f shell, its levels are less sure, since its starting structures and spins come from semilocal functionals, and a hybrid too can misplace such a shell. That near the valence-band top, and at so high a charge, (+3/+2) may not lie in the gap at all, given the error of the correction for the cell's size.", "These further numbers aren't settled. States at a charge of 0 and −2 aren't counted, since the whole cell rearranged before the hybrid's own relaxation. If they are counted, then by HSE06's own states, at +4, +3, +2, +1, 0, −1 and −2, the metastable (+1/0) lies 0.59 eV below the conduction-band bottom, (+2/0) lies 0.33 eV below the conduction-band bottom and the uncounted state at a charge of −2 misses being stable by 1.34 eV.", "No functional gave this defect settled charges or levels, so there are none to compare. The defect wasn't calculated in DD-RSH-CAM.", "Across a series of dopants between the atoms in this crystal, r²SCAN+rVV10 and HSE06 mostly agree on the trend of the levels that both give as values. Among 18 dopants, 64 pairs of those levels have the same charges and lie at least 5% of the gap apart in some functional, and both put 55 of these pairs in the same order. That leaves out any level that one of them doesn't settle, on which they may agree less. On whether a dopant can turn positive, negative, both or neither anywhere in the gap, they agree for 22 of the 23 whose stable charges both give. DD-RSH-CAM has too few of those levels to be compared.", "The remaining notes are on the crystal's structure and ground state.", "At its size, the gap in r²SCAN+rVV10 is typically 20 to 40% too narrow, by our tests, and can be under half the real one."]}, "run_times": {"this_property": ["Our DFT code, r²SCAN single point, 2 runs (6 atoms): 4 s (98 k-points) and 9 s (432 k-points) on 4 vCPUs (Intel Xeon).", "Our DFT code, r²SCAN single point with band energies, 4 runs (6 atoms): from 7 s (98 k-points, bands at 8 k-points) to 11 s (98 k-points, bands at 79 k-points) on 4 vCPUs (Intel Xeon), summing to 34 s.", "Our DFT code, HSE06 single point with band energies (6 atoms, 243 k-points, bands at 4 k-points): 47 s on 16 vCPUs (Intel Xeon).", "Our DFT code, r²SCAN DFPT Γ-point phonons, permittivity and Born charges with their ground state (6 atoms, 243 k-points, further k-points of its own for the field's response): 12 s on 16 vCPUs (Intel Xeon).", "pydefect, finite-size charge corrections, 37 runs: 2 to 4 s each on 4 vCPUs, summing to 90 s.", "Its runs, timed or not, include those on the perfect crystal, and the semilocal search for the defect's structures."]}}